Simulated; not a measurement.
{"formula": "Pr2US5", "space_group": "Pnma", "property": "orbital make-up of the electronic states", "method": {"name": "r²SCAN, with Löwdin's projections of the states", "program": "our DFT code", "known_error": "In our tests on 61 crystals, our DFT code and VASP agreed within 0.05 eV on a centre and 1 point on a share nine times in ten, but another choice of orbitals often changes a share by 10 to 60% of itself, and typically moves a centre by 0.1 eV, or by 0.3 for an early metal's d and 0.7 for a metal's p."}, "notes": ["Our DFT code projects the states on free atoms' orbitals, made orthogonal by Löwdin's method, and our own script averages over energy, so counts and shares are approximate.", "A shell's centre is the mean energy of the middle 80% of its filled states, over all its element's atoms, and its marks are the means around their 10% and 90% points. Its count includes its share of the bonds, so a formally empty shell has one too.", "In reality the 5f states of U are much changed by spin–orbit coupling and by correlation, which are left out, so their figures are only a rough guide.", "The shares of the highest filled and the lowest empty state are means over any states that are degenerate with them. Those within 0.3 eV can differ, since a flatter band nearby can outweigh that state.", "The rest of the states lies in shells that aren't named, such as most elements' outer s, or in no orbital, as between the atoms. Most metals' empty p shells aren't projected on, so their neighbours' counts and shares take in part of that weight.", "The d shells of Pr and U are wide enough to take in part of the neighbours' states, so their weight in the filled states can be too high.", "The remaining notes are on the crystal's structure and ground state.", "Pr is calculated as trivalent, with its 4f electrons held in the core, so their moment and levels are left out. Its PAW file is pslibrary's, regenerated with an added f projector that was set by agreement with VASP.", "A partly filled 5f shell has several states in r²SCAN, and a calculation can end in one that is up to 0.1 eV per atom above the lowest, with another gap and another ranking of the magnetic orders.", "The ground state's moments on uranium are the spins alone, without the orbital moments that spin–orbit coupling brings. The real moments on uranium, and their order, may be quite different, or they may vanish.", "r²SCAN puts the filled 5f levels of uranium too high and the empty ones too low, so the real gap may be much wider than r²SCAN's.", "The ground state's band edges weren't searched for again with spin–orbit coupling, so its gap with that may be too wide. The ground state's two gaps alone don't show whether spin–orbit coupling has inverted the bands.", "With spin–orbit coupling a gap in r²SCAN is usually too narrow, unless the bands are inverted, so it needn't be nearer the real one than the gap without.", "The ground state's values with spin–orbit coupling are our DFT code's without it, plus the changes that VASP finds in r²SCAN, since our DFT code can't add it with our PAW files that hold 4f electrons in the core.", "r²SCAN can choose the wrong magnetic order, or give one to a crystal that really has none."], "caution": "The crystal's structure or ground state is in some doubt; see the notes after the results.", "values": {"filled_shells": {"Pr 5d": {"electrons_per_atom": 1.8, "centre_eV": null, "lower_mark_eV": null, "upper_mark_eV": -2.1}, "U 6d": {"electrons_per_atom": 2.3, "centre_eV": null, "lower_mark_eV": null, "upper_mark_eV": -2.3}, "U 5f": {"electrons_per_atom": 2.8, "centre_eV": -1.0, "lower_mark_eV": -3.0, "upper_mark_eV": -0.2}, "S 3p": {"electrons_per_atom": 4.6, "centre_eV": -3.12, "lower_mark_eV": -4.7, "upper_mark_eV": -1.7}}, "shares_within_0.3_eV_of_the_valence_band_top_percent": {"U 5f": 78, "S 3p": 16, "Pr 5d": 3, "U 6d": 1, "the rest": 1}, "shares_within_0.3_eV_of_the_conduction_band_bottom_percent": {"U 5f": 78, "Pr 5d": 9, "S 3p": 6, "U 6d": 4, "the rest": 3}, "shares_of_the_highest_filled_state_percent": {"U 5f": 71, "S 3p": 24, "U 6d": 1, "Pr 5d": 1, "the rest": 1}, "shares_of_the_lowest_empty_state_percent": {"U 5f": 47, "Pr 5d": 37, "U 6d": 6, "S 3p": 4, "the rest": 6}, "other_spins_edge_below_the_valence_band_top_eV": 1.06, "other_spins_edge_above_the_conduction_band_bottom_eV": 0.31, "top_and_bottom_have_opposite_spins": false}, "structure": {"cell": {"a": 11.967, "b": 8.201, "c": 7.58}, "sites": [["Pr", "8d", 0.1765, 0.0003, 0.0238], ["U", "4c", 0.0099, 0.25, 0.5713], ["S", "4c", 0.0011, 0.25, 0.9543], ["S", "4c", 0.1859, 0.25, 0.3317], ["S", "4c", 0.2869, 0.25, 0.8051], ["S", "8d", 0.0944, 0.5402, 0.6615]], "relaxed_in": "r²SCAN", "starting_structure": "a calculated one from the Materials Project"}, "ground_state": {"method": "r²SCAN", "program": "our DFT code", "energy_above_hull_meV_per_atom": 0, "magnetic_order_without_4f_moments": "ferromagnetic", "kind_of_order_is_decided_in_this_method": false}, "notes_on_the_results": {"notes": ["Part of Pr 5d lies far down, among the s bands, which pull its lower mark down to −11.6 eV, and can pull its centre too, which comes out at −4.23 eV, so neither is given as a value.", "Part of U 6d lies far down, among the s bands, which pull its lower mark down to −12.8 eV, and can pull its centre too, which comes out at −5.22 eV, so neither is given as a value.", "Energies are from the valence-band top, and states are counted down to −12 eV, or −17 for Pr 5d, U 6d and S 3p. A shell may have gaps between its marks, so its centre is a mean and needn't be a level. Weight in a distant band can pull a mark far out, and the centre too.", "The remaining notes are on the crystal's structure and ground state.", "The magnetic order is undecided, since the lowest states are too close to rank with confidence.", "The gap depends on the order: in r²SCAN and on the same k-points, another state, with opposed spins and no net moment, has a gap that is 0.10 eV wider."]}, "run_times": {"this_property": ["Our DFT code, r²SCAN single point with density of states (32 atoms, 48 k-points, 280-point k-mesh for the density of states, spin-polarised): 7.7 min on 16 vCPUs (AMD EPYC)."]}}